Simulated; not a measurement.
{"formula": "Fe2B2O5", "space_group": "P-1", "property": "refractive index and optical absorption", "method": {"name": "r²SCAN+U by independent particles, moved to HSE06's gap, without excitons, local fields, phonons or spin–orbit coupling", "program": "dft", "known_error": "We have no test on magnets, and in our tests on 54 other crystals with direct gaps over 1.2 eV, it missed the refractive index measured below the gap by 3% on average."}, "notes": ["In a magnet one shift for all transitions is crude, and those within an ion's own shell, which colour many such crystals, are missing.", "The onsets share the error of HSE06's gap. In our tests on 44 magnetic insulators of 3d metals, HSE06 missed the measured gap, mostly an edge of absorption, by 0.7 eV on average, and was usually too wide.", "The remaining notes are on the crystal's structure and ground state.", "In our tests on oxides, the gap in r²SCAN with a U missed measured ones by 0.5 eV on average, and was about as often too wide as too narrow.", "r²SCAN+U can choose the wrong magnetic order, or give one to a crystal that really has none."], "caution": "The crystal's structure or ground state is in some doubt; see the notes after the results.", "structure": {"cell": {"a": 3.265, "b": 6.134, "c": 9.394, "alpha": 104.1, "beta": 90.66, "gamma": 91.82}, "sites": [["Fe", "2i", 0.2373, 0.3637, 0.1011], ["Fe", "2i", 0.2652, 0.7908, 0.6373], ["B", "2i", 0.3039, 0.3204, 0.6454], ["B", "2i", 0.3348, 0.8748, 0.1692], ["O", "2i", 0.2139, 0.0866, 0.1791], ["O", "2i", 0.2355, 0.2728, 0.4994], ["O", "2i", 0.2559, 0.5255, 0.7387], ["O", "2i", 0.2618, 0.6903, 0.0571], ["O", "2i", 0.4407, 0.1418, 0.7033]], "relaxed_in": "r²SCAN+U (U = 2.5 eV on Fe)", "starting_structure": "a calculated one from the Materials Project"}, "values": {"refractive_index_at_long_wavelengths": 1.78, "electronic_permittivity": 3.18, "refractive_index_at_589_nm": 1.81, "refractive_index_at_589_nm_by_polarisation": {"at 30° from a": 1.75, "at 45° from b": 1.82, "at 51° from c": 1.85}, "birefringence_at_long_wavelengths": 0.093, "birefringence_at_589_nm": 0.097, "abbe_number": 43, "onset_of_direct_absorption_at_1_per_μm_eV": 4.0, "onset_above_band_gap_eV": 0.5, "onset_of_direct_absorption_at_10_per_μm_eV": 6.12, "direct_absorption_at_589_nm_per_μm": 0, "efficiency_of_an_ideal_solar_cell_0.5_μm_thick_by_direct_absorption_percent": 0.2}, "ground_state": {"method": "r²SCAN+U", "program": "dft", "energy_above_hull_meV_per_atom": 8, "magnetic_order": "antiferromagnetic"}, "notes_on_the_results": {"notes": ["Every transition is moved up by 0.62 eV, which makes the least direct gap 3.62 eV, as in HSE06. The band gap in HSE06 is 3.50 eV, and without phonons nothing is absorbed between the two.", "The transition across r²SCAN+U's least direct gap is forbidden or nearly so: its Kane energy 2|p|²/m is under 0.01 eV. No transition at that point up to 3.0 eV higher has a mean Kane energy of 1 eV.", "Direct absorption that is under 1 per μm, but can still matter in a thick piece, begins at the least direct gap of 3.62 eV.", "Some polarisation reaches 1 per μm at 3.84 eV, and each has done so by 4.94 eV. But they don't all reach it at once until 5.13 eV.", "Up to 11 eV, the mean ε₂, smoothed, has a peak of 3.1 at 9.6 eV.", "The remaining notes are on the crystal's structure and ground state.", "The lowest calculated mixture of competing phases rests on the fitted energy of Fe, with which that metal's compounds are usually off by 0.1 eV for each of its atoms, and seldom by over 0.3. Alloys and other metal-rich compounds of Fe are left out in r²SCAN+U, and one of them might lower the mixture."]}, "run_times": {"this_property": ["HSE06 single point with band energies (36 atoms, 20 k-points, bands at 3 k-points, spin-polarised): 16 min on 16 vCPUs (AMD EPYC).", "r²SCAN+U single point with independent-particle optics, 2 runs (36 atoms, 120 k-points, spin-polarised): 2.2 min (1 k-point for the optics, 91 empty bands) and 35 min (128 empty bands) on 16 vCPUs (AMD EPYC).", "Together these used 14 vCPU-hours."]}}